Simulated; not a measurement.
{"formula": "NaLiTeSe3", "space_group": "P2_1/m", "property": "effective masses", "method": {"name": "r²SCAN+rVV10 without spin–orbit coupling or phonons, as the bare bands' conductivity masses, averaged over each edge's carriers at 300 K", "program": "The DFT code and BoltzTraP2 26.3.1", "known_error": "In our tests against HSE06 with spin–orbit coupling, r²SCAN's mean masses were 8% off for the electrons of 12 semiconductors and 13% off for the holes of nine, which were mostly too light."}, "notes": ["A carrier's mass is the harmonic mean over directions.", "The distance to the next band is the least at one k-point, among the states within 0.1 eV of the edge.", "Spin–orbit coupling on its heavy atoms can change the masses markedly.", "Coordinates of k are in the reciprocal axes of the conventional cell.", "The remaining notes are on the crystal's structure and ground state.", "Without spin–orbit coupling, a narrow gap in r²SCAN+rVV10 of a compound of Sb, Te, Hg or Tl can be too wide as well as too narrow."], "structure": {"cell": {"a": 7.313, "b": 4.045, "c": 10.318, "beta": 102.24}, "sites": [["Na", "2e", 0.1353, 0.25, 0.1699], ["Li", "2e", 0.8724, 0.25, 0.4288], ["Te", "2e", 0.3656, 0.25, 0.822], ["Se", "2e", 0.0144, 0.25, 0.6796], ["Se", "2e", 0.5231, 0.25, 0.3301], ["Se", "2e", 0.7377, 0.25, 0.0077]], "relaxed_in": "r²SCAN+rVV10", "starting_structure": "a calculated one from the Alexandria database"}, "values": {"electron_mass_mₑ": 0.24, "electron_masses_by_direction_mₑ": {"along b": 0.12, "at 4° from c": 0.36, "at 4° from the normal to the bc plane": 0.65}, "electron_density_of_states_mass_mₑ": 0.28, "effective_density_of_conduction_states_at_300_K_per_cm3": 3.8e+18, "conduction_bottom_at": "zone-boundary point k = (0, 0, 0.5)", "distance_to_the_next_conduction_band_eV": 0.61, "hole_mass_mₑ": 1.2, "hole_masses_by_direction_mₑ": {"along b": 0.64, "at 18° from the normal to the ab plane": 1.2, "at 18° from a": 5.7}, "hole_density_of_states_mass_mₑ": 5.3, "effective_density_of_valence_states_at_300_K_per_cm3": 3.1e+20, "valence_top_at": "near k = (0.44, 0.16, 0.06)", "distance_to_the_next_valence_band_eV": 0.08}, "ground_state": {"method": "r²SCAN+rVV10", "program": "dft", "energy_above_hull_meV_per_atom": 39, "magnetic_order": "none"}, "run_times": {"this_property": ["r²SCAN+rVV10 single point with band energies, 6 runs (12 atoms, 80 k-points): from 13 s (bands at 52 k-points) to 26 s (bands at 320 k-points) on 16 vCPUs (Intel Xeon), summing to 2.2 min.", "r²SCAN+rVV10 single point with band energies (12 atoms, 80 k-points, bands at 1 k-point): 19 s on 4 vCPUs (Intel Xeon).", "BoltzTraP2, band interpolation and Boltzmann transport (12 atoms, 3 bands, 800 irreducible k-points): 20 s on 4 vCPUs (AMD EPYC).", "Together these used 38 vCPU-minutes."]}}